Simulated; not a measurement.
{"formula": "MgF2", "space_group": "P4_2/mnm", "property": "the optical frequencies, with the atoms that move in each", "method": {"name": "lattice dynamics at Γ, starting from the crystal as relaxed in HSE06+D3", "program": "our DFT code", "run_in": "HSE06+D3", "as_run": ["Our DFT code calculated the vibrations at Γ by perturbation theory in HSE06+D3, for the relaxed crystal."], "in_general": "The harmonic frequencies at the zone centre of the primitive cell are calculated in the ground state's own method and magnetic order, for a metal or an insulator. They leave out the longitudinal shift, anharmonicity and the rest of the zone, so they can't show that a crystal is stable. Against 15 or more crystals' measurements, r²SCAN's and HSE06's highest frequency was typically 2 or 3% off, more if soft. Our DFT code gives the force constants, or VASP the forces on displaced atoms, from which our own scripts take them. The scripts impose the crystal's symmetry and the acoustic sum rule, and find the modes."}, "notes": ["Our DFT code calculated the vibrations at Γ by perturbation theory in HSE06+D3, for the relaxed crystal."], "values": {"lowest_optical_vibration_at_Γ_in_cm⁻¹": 84, "highest_vibration_at_Γ_without_the_longitudinal_shift_in_cm⁻¹": 528}, "structure": {"cell": {"a": 4.601, "c": 3.035}, "sites": [["Mg", "2a", 0, 0, 0], ["F", "4f", 0.303, 0.303, 0]], "relaxed_in": "HSE06+D3", "starting_structure": "a measured one from the Crystallography Open Database"}, "notes_on_the_results": {"notes": ["Optical vibrations at Γ in cm⁻¹, each with the element that has the largest share of its kinetic energy: 84 (100% F), 208 (56% Mg), 248 (×2, 71% F), 299 (×2, 100% F), 307 (100% F), 409 (61% Mg), 415 (100% F), 421 (×2, 98% Mg), 434 (56% F), 464 (×2, 66% F), 528 (100% F). In a polar crystal these are the transverse frequencies.", "Each element's frequency in cm⁻¹, if one of its atoms moved in every primitive cell, all in step, with the other atoms held, as a root mean square over sites and directions: Mg 351 and F 329. That leaves out the forces between an atom and its own copies, the nearest 3.0 Å away, so an atom that moved alone could be far faster. The root mean square of all the frequencies at Γ, with the three acoustic ones as zero, is 336 cm⁻¹."]}, "run_times": {"this_calculation": ["Our DFT code, HSE06+D3 DFPT Γ-point phonons with their ground state (6 atoms, 128 k-points): 62 s on 16 vCPUs (Intel Xeon)."]}}